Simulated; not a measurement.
{"molecule": "SnMe(OH)2", "what": "The cross section and rate for the ionisation of dihydroxo(methyl)tin by electrons, with its polarisability, in the gas", "formula": "CH5O2Sn", "ligands": {"Me": "methyl", "OH": "hydroxo"}, "about": "Each species is calculated as one molecule in vacuum, in its lowest form found. Molecules are chosen to fill series, and some have never been made.", "series": ["The ions of MMe(OH)2, in the gas", "The ions of Sn(OH)2X, in the gas", "The ions of SnMeX2, in the gas", "The ions of SnMeₙ(OH)2, in the gas", "The ions of SnMe₃₋ₙ(OH)ₙ, in the gas", "The ions of SnMe(OH)ₙ, in the gas"], "method": {"structure": "The lowest form found of the neutral, a doublet, from starts that the learned potential OrbMol-v2 proposed. It was relaxed in ωB97X-D3(BJ), in PySCF.", "cross_section": "The binary-encounter-Bethe (BEB) model of Kim and Rudd (Phys. Rev. A 50, 3954), a formula with no fitted constant, on the binding and kinetic energies of Hartree–Fock orbitals from PySCF 2.15.1. Those are in def2-TZVP. The level with the largest share (94%) of the orbital that ωB97X-D3(BJ)'s ion lacks is moved to ωB97M-V's vertical ionisation energy, as is any that lies above that, and the others keep Hartree–Fock's energies, which are often too deep. The rates depend strongly on those levels, so they're rougher than the peak. It's the total over all the ions that a collision gives, but leaves out excitation followed by autoionisation. Orbitals of like energies are listed together. Atoms beyond Ne have that basis uncontracted, and SBKJC core potentials, after Huo and Kim (Chem. Phys. Lett. 319, 576). Ionisation from those cores is left out.", "on_G₀W₀'s_levels": "The same sum, on ωB97X-D3(BJ)'s orbitals in that basis, with their binding energies from PySCF's G₀W₀ (density-fitted, by analytic continuation), and with no level moved. Each estimates a band of the photoelectron spectrum, without spin–orbit coupling, though beyond about 20 eV a real band often breaks up into satellites. Levels that DFT puts deeper than 40 eV only keep DFT's energies, and are marked so. A level's make-up is Löwdin's, in the free atoms' orbitals. Each spin has levels of its own, which only roughly stand for the ion's multiplets.", "dipole_and_polarisability": "ωB97M-V without its VV10 term, in PySCF, with all electrons in x2c-TZVPPall and diffuse functions. The polarisability is the electronic part alone, from the dipole in small static fields."}, "checks_against_measurements": ["On 13 measured peak cross sections of main-group molecules (etchants, CO2 and halides of Si, Ga, Ge and Sn), BEB on Hartree–Fock's levels is off by a mean of 1.54 Å² (20.6%), and it misses the limits that were set beforehand (20% in values, 50% in their differences, and 85% of those with the right sign). Its mean signed error is -9.8%, and its largest is 3.71 Å². Its differences between related molecules are 38% off, and 10 of the 11 that are clearly not zero have the right sign. On those 13, BEB on G₀W₀'s levels is off by 22.7%, and misses the limits too. On 7 more (alcohols, oxides of nitrogen and C2H2), which are too few to judge, the two are off by 12.5% and 20.6%, or 16.1% and 19.5% with a rough value for SiMe4.", "The rates, and the cross sections away from the peak, aren't checked.", "On 240 measured photoelectron bands up to 20 eV, of 50 small closed-shell molecules with no metal (matched in order), G₀W₀ is off by a mean of 0.24 eV (1.6%) and at most 1.0 eV, which passes the limit of 3% that was set beforehand. On 58 measured first bands of closed shells, many with heavy atoms, G₀W₀ is off by a mean of 0.15 eV (1.3%) and at most 0.5 eV, which passes the limit of 3% that was set beforehand. Radicals' aren't checked.", "On 16 measured polarisabilities (of hydrides, halides, three metallocenes and OsO4), ωB97M-V is off by a mean of 0.31 Å³ (3.6%), which passes the limit of 6% that was set beforehand, as do its trends. It had no case like this one, so this counts as unchecked."], "vertical_ionisation_energy_eV": {"ωB97M-V": 8.21, "PBE0-D3(BJ)": 8.15, "r²SCAN-D4": 8.11, "B2GP-PLYP-D3(BJ)": 8.12, "CCSD(T)": 8.15}, "Hartree–Fock_orbitals_[binding_eV,kinetic_eV,electrons]": [[9.1, 25.0, 1, "moved to the ionisation energy"], [11.4, 32.1, 1], [12.5, 48.9, 1], [12.7, 56.7, 2], [13.1, 46.4, 1], [13.4, 54.0, 2], [13.8, 54.9, 1], [14.7, 49.4, 1], [15.4, 26.8, 3], [15.4, 41.0, 1], [15.7, 32.8, 1], [17.3, 48.8, 2], [18.3, 40.4, 1], [18.7, 37.3, 1], [25.4, 31.9, 1], [25.9, 32.7, 1], [34.7, 71.9, 3], [35.2, 71.0, 1], [305.6, 435.9, 2], [558.7, 794.5, 4]], "BEB_cross_section_Å²": {"10 eV": 0.224, "12 eV": 0.487, "15 eV": 1.28, "20 eV": 3.39, "30 eV": 6.57, "50 eV": 9.27, "70 eV": 9.94, "100 eV": 9.8, "200 eV": 7.93, "500 eV": 4.73, "1000 eV": 2.88}, "its_peak": {"eV": 78, "Å²": 9.98}, "BEB_rate_coefficient_for_Maxwellian_electrons_m³_per_s": {"kT = 2 eV": {"value": 3e-16, "with_the_methods'_highest_and_lowest_ionisation_energies": [3e-16, 3.2e-16]}, "kT = 3 eV": {"value": 2.1e-15, "with_the_methods'_highest_and_lowest_ionisation_energies": [2.1e-15, 2.1e-15]}, "kT = 5 eV": {"value": 1.3e-14, "with_the_methods'_highest_and_lowest_ionisation_energies": [1.3e-14, 1.3e-14]}, "kT = 10 eV": {"value": 6.6e-14, "with_the_methods'_highest_and_lowest_ionisation_energies": [6.6e-14, 6.7e-14]}}, "on_G₀W₀'s_levels": {"G₀W₀_levels_[binding_eV,kinetic_eV,electrons,make-up]": [[8.4, 29.8, 1, "33% Sn 5p, 23% O 2p"], [10.8, 53.6, 1, "77% O 2p"], [11.1, 57.7, 2, "92% O 2p"], [11.4, 48.6, 1, "67% O 2p"], [11.7, 55.0, 1, "89% O 2p"], [11.9, 47.8, 2, "68% O 2p"], [12.2, 46.7, 1, "68% O 2p"], [13.4, 49.3, 1, "64% O 2p"], [13.9, 47.4, 1, "56% O 2p"], [14.6, 27.4, 4, "56% C 2p, 35% H 1s"], [16.1, 49.4, 2, "68% O 2p"], [17.1, 36.9, 2, "54% O 2p, 24% Sn 5s"], [22.6, 32.9, 2, "52% C 2s, 38% H 1s"], [29.7, 72.4, 3, "74% O 2s"], [30.1, 70.8, 1, "73% O 2s"], [279.6, 435.5, 2, "99% C 1s", "DFT's"], [522.3, 793.9, 4, "100% O 1s", "DFT's"]], "BEB_cross_section_Å²": {"10 eV": 0.165, "12 eV": 0.515, "15 eV": 1.73, "20 eV": 4.26, "30 eV": 7.75, "50 eV": 10.7, "70 eV": 11.3, "100 eV": 11.1, "200 eV": 8.88, "500 eV": 5.26, "1000 eV": 3.2}, "its_peak": {"eV": 76, "Å²": 11.3}, "BEB_rate_coefficient_for_Maxwellian_electrons_m³_per_s": {"kT = 2 eV": 3.3e-16, "kT = 3 eV": 2.5e-15, "kT = 5 eV": 1.6e-14, "kT = 10 eV": 7.9e-14}, "agreement": "Its first level, at 8.44 eV, is 3% above ωB97M-V's vertical ionisation energy. Its peak is 14% above that on Hartree–Fock's levels, and its rate at kT = 3 eV is 20% above theirs."}, "in_ωB97M-V": {"dipole_moment_D": 1.76, "mean_polarisability_Å³": 9.82}, "atoms_in_ωB97X-D3(BJ)_Å": "Sn 0.000 0.000 0.000; C 1.405 -1.586 -0.339; H 2.431 -1.228 -0.274; H 1.200 -1.962 -1.343; H 1.223 -2.363 0.403; O -1.579 -0.931 0.745; H -2.422 -0.557 0.474; O -0.543 0.585 -1.814; H -0.985 1.436 -1.867", "run_times": ["ωB97X-D3(BJ) relaxations of a neutral species, with its vibrations, and its single points in four functionals and with spin–orbit coupling, and its ions at that structure, its Hartree–Fock orbitals and its dipole in small fields, in PySCF (9 atoms): 721 s on 4 vCPUs (AMD EPYC).", "ωB97X-D3(BJ) single points of a neutral and its cation, with the neutral's Hartree–Fock orbitals and G0W0 levels, in PySCF (9 atoms): 65 s on 4 vCPUs (Intel Xeon)."]}